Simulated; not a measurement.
{"formula": "Pd2AuGa8", "space_group": "C2/m", "property": "relaxed structure and formation energy", "method": {"name": "r²SCAN", "program": "dft", "known_error": "On alloys and other crystals with few anions or none in our tests, it missed measured formation enthalpies by 0.05 eV per atom and volumes by 1.5% on average. Its competing phases and elements may have used any of our builds. Put on one zero, their energies agreed within 0.13 meV per atom in nine of ten, but about one magnetic run in fifty ended in another state."}, "notes": ["A learned potential took the relaxation's first steps, and DFT finished it. No distortion of lower symmetry was looked for, except any that an order of spins or orbitals brings, so the crystal may be unstable against one.", "The values with spin–orbit coupling rest on a further run, with no atom moved. All the others leave it out.", "The hull is built from a list of measured and predicted phases of these elements, in the same method. Most of those were relaxed by a learned potential and then loosely by DFT, which in a few left the potential's cell as it was.", "In our tests the cohesive energies of 22 transition metals missed by 0.4 eV per atom on average, and a compound carries its elements' errors in proportion.", "The states at the Fermi level are averaged over about 0.1 eV.", "A label such as Ga1 counts that element's sites, in the structure's order.", "The formation energy is relative to fcc Pd (ferromagnetic in r²SCAN, unlike the real metal; the moments lower that metal by about 10 meV per Pd atom), fcc Au and α-Ga.", "Our list of phases has no other structure of this formula, so none was compared."], "structure": {"cell": {"a": 6.963, "b": 14.873, "c": 4.8, "beta": 133.28}, "sites": [["Pd", "4g", 0, 0.3426, 0], ["Au", "2a", 0, 0, 0], ["Ga", "4h", 0, 0.0997, 0.5], ["Ga", "4i", 0.4538, 0, 0.7045], ["Ga", "8j", 0.2489, 0.3134, 0.755]], "relaxed_in": "r²SCAN", "before_relaxation": {"source": "a calculated one from the Alexandria database", "space_group": "C2/m", "cell": {"a": 7.083, "b": 14.982, "c": 4.796, "beta": 132.4}, "sites": [["Pd", "4g", 0, 0.3409, 0], ["Au", "2a", 0, 0, 0], ["Ga", "4h", 0, 0.1011, 0.5], ["Ga", "4i", 0.447, 0, 0.6971], ["Ga", "8j", 0.2479, 0.3141, 0.7515]]}}, "values": {"formation_energy_eV_per_atom": -0.239, "energy_above_hull_meV_per_atom": 74, "cohesive_energy_eV_per_atom": 3.36, "band_gap_eV": 0.0, "states_at_fermi_level_per_eV_per_atom": 0.18, "unenhanced_sommerfeld_coefficient_mJ_per_K2_per_mol_of_atoms": 0.42, "density_g_per_cm3": 8.88, "volume_Å3_per_atom": 16.45, "magnetic_order": "none", "formation_energy_with_spin_orbit_eV_per_atom": -0.241, "band_gap_with_spin_orbit_eV": 0.0, "states_at_fermi_level_with_spin_orbit_per_eV_per_atom": 0.18, "dimensions_of_bonding": 3, "is_polar": false, "nearest_neighbours_Å": {"Ga–Ga": 2.44, "Au–Ga": 2.6, "Pd–Ga": 2.64}, "neighbours": {"Pd": "10 Ga at 2.64 to 2.78 Å", "Au": "12 Ga at 2.60 to 3.05 Å [distorted icosahedron]", "Ga1": "2 Pd at 2.68 Å, 2 Au at 2.82 Å and 7 Ga at 2.97 to 3.03 Å", "Ga2": "6 Ga (2 at 2.44 to 2.45 and 4 at 2.98 to 3.21 Å), 2 Au at 2.60 and 3.01 Å and 2 Pd at 2.64 Å", "Ga3": "7 Ga (2 at 2.52 to 2.55 and 5 at 2.99 to 3.21 Å), 3 Pd (1 at 2.65, 1 at 2.72 and 1 at 2.78 Å) and 1 Au at 3.05 Å"}, "lowest_mixture_of_other_formulas": [{"formula": "Pd3Ga7", "space_group": "Im-3m", "share_of_atoms": 0.455, "formation_energy_eV_per_atom": -0.418, "structure_is_from": "the Materials Project"}, {"formula": "PdAu2Ga6", "space_group": "Immm", "share_of_atoms": 0.409, "formation_energy_eV_per_atom": -0.303, "structure_is_by_analogy": true}, {"formula": "Ga", "share_of_atoms": 0.136}], "energy_above_that_mixture_meV_per_atom": 74}, "notes_on_the_results": {"notes": ["No moments survive from a start with parallel spins."]}, "run_times": {"relaxation_and_ground_state": ["The learned potential PET-MAD, first guess at the structure, which DFT may not use (11 atoms): 12 s on 4 vCPUs (Intel Xeon).", "r²SCAN single point, 2 runs (11 atoms): 14 s (180 k-points, light settings) and 26 s (60 k-points, spin-polarised) on 4 vCPUs (AMD EPYC).", "r²SCAN single point, 2 runs (11 atoms): 7 s (180 k-points, spin-polarised, light settings) and 16 s (480 k-points) on 16 vCPUs (AMD EPYC).", "r²SCAN relaxation, 2 runs (11 atoms): 18 s (216 k-points, 7 steps) and 19 s (480 k-points, 5 steps) on 16 vCPUs (AMD EPYC).", "r²SCAN single point with band energies (11 atoms, 240 k-points, bands at 373 k-points): 16 s on 16 vCPUs (AMD EPYC).", "r²SCAN single point with density of states (11 atoms, 120 k-points, 960-point k-mesh for the density of states): 13 s on 16 vCPUs (AMD EPYC).", "r²SCAN+SOC single point with density of states (11 atoms, 120 k-points, 960-point k-mesh for the density of states): 37 s on 16 vCPUs (AMD EPYC).", "Together these used 37 vCPU-minutes."]}}